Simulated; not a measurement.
{"property": "binding energies and charge levels of a defect pair", "host": "α-Al₂O₃", "formula": "Al2O3", "space_group": "R-3c", "defect": "Ga on a site of Al next to Mg on a site of Al", "symbol": "Ga_Al–Mg_Al", "method": "The defects' values and the gaps are calculated by DFT, and not measured. The main ones are the hybrid HSE06's, with PBE0's and r²SCAN's beside them where those were obtained. The program is the DFT code, a plane-wave PAW code, at 420 eV, with one mean-value k-point in each supercell. In every functional the cell is held at r²SCAN's lattice, and the host's sites and the distances between them are r²SCAN's. At each charge r²SCAN relaxed many starts in the small cell (sites, bonds made or broken, spins and random moves), and the best of those in the main cell. HSE06 then relaxed the best few at the charges that might be stable, with further starts where a carrier might settle on one atom. PBE0, whose gap is wider, relaxed HSE06's lowest states again. Charged cells have Kumagai and Oba's correction (Phys. Rev. B 89, 195205), by our own code, with the static permittivity. Band edges are the perfect crystal's in the same functional, a hybrid's from a coarse mesh plus r²SCAN's change to a fine one, and they aren't shifted to the measured gap. As a check of the size, r²SCAN's lowest structures were relaxed again in the large cell. There is no spin–orbit coupling, dispersion term or vibrational energy. Each run's spin is collinear and fixed. Open shells with no net spin were tried only on dangling bonds in a covalent crystal, or where some moments had turned over by themselves. Holes on separate anions were mostly tried only with parallel spins, so their net spin is undecided.", "known_error": "Against 60 measured levels of pairs, most of them in Si and none a deep one in an oxide, this method's HSE06 missed by 0.09 eV on average and by at most 0.42, so close levels or spins may be in the wrong order, and 14 of the 60 came out metastable or at or beyond a band's edge. Against 18 measured binding energies HSE06 missed by 0.21 eV on average and by at most 0.74, nearly always binding too strongly. Other functionals' values weren't checked against measurements. Levels in wide-gap oxides and nitrides are probably less sure, since they move with the share of exact exchange. The large cell moved about 95% of r²SCAN's levels and bindings by 0.09 eV or less, though it tends to move a layered host's further. Searching 61 defects again, with three times the random moves, found a lower state in HSE06 for 5 of them, by 0.2 to 0.5 eV, and at 7 of 183 stable charges.", "definitions": "The two parts are nearest neighbours of their kinds of site, and an interstitial lies beside its partner or on an atom beside it. A binding energy is the separate parts' energy less the pair's, so it's positive where they attract. At a fixed charge the parts share it in the cheapest way that their counted states allow, which may leave a hole (h⁺) or an electron (e⁻) to the crystal. At a given Fermi level each has its own stable charge, and electrons come and go at that level. A neutral defect is the lowest of its neutral state and its charged ones with their carriers given to the crystal, at the band's edge or self-trapped. Each charge has the lowest sites, shape and spin that were found for it, so a level may join states on unlike sites. Levels are thermodynamic. Stable charges, structures and unlabelled values are HSE06's. A level at or just beyond an edge is of a localised state, and may lie inside the real gap, above all where HSE06's is too narrow. Another functional's values are for the same charges, from its own valence band, and may lie outside its own gap. They're left out where no such state was obtained in it, or its lowest isn't counted. A state isn't counted if a carrier has over 30% of its weight spread on the far half of the atoms, so shallow, hydrogen-like levels are missing, and such a donor or acceptor shows as charged across the gap. Nor is one in which the host breaks down at an extreme charge, by joining its anions with more holes than the parts bring or by further atoms leaving their sites, though most that have a milder charge's shape do count, as do most pairs with v_O at +2. Such states weren't searched in full. A state's energy is its cell's less the perfect cell's, with its electrons exchanged at the valence band's top and no reservoir for its atoms. Its nearest atoms are in Å from its middle. An atom's moment is the spin in its share of the cell, which can be a neighbour's dangling bond's. A small v is a vacancy.", "notes_with_values_in_HSE06_unless_they_name_another_method": ["Some of these results are doubtful; see the notes after them."], "band_gap_eV": {"HSE06": 8.11, "PBE0": 8.86, "r2SCAN": 7.14}, "binding_energies": {"at_fixed_charge": [{"reaction": "Ga_Al(+1) + Mg_Al(+1) → Ga_Al–Mg_Al(+2)", "binding_eV": {"HSE06": 0.05, "PBE0": 0.06}}, {"reaction": "Ga_Al(0) + Mg_Al(+1) → Ga_Al–Mg_Al(+1)", "binding_eV": {"HSE06": 0.03, "PBE0": 0.03}}, {"reaction": "Ga_Al(0) + Mg_Al(0) → Ga_Al–Mg_Al(0)", "binding_eV": {"HSE06": 0.03, "PBE0": 0.04, "r2SCAN": 0.01, "r2SCAN_in_the_large_cell": 0.01}}, {"reaction": "Ga_Al(0) + Mg_Al(-1) → Ga_Al–Mg_Al(-1)", "binding_eV": {"HSE06": 0.01, "PBE0": 0.01, "r2SCAN": 0.01, "r2SCAN_in_the_large_cell": 0.01}}, {"reaction": "Ga_Al(-2) + Mg_Al(-1) → Ga_Al–Mg_Al(-3)", "binding_eV": {"HSE06": -0.73, "PBE0": -0.73, "r2SCAN": -0.73, "r2SCAN_in_the_large_cell": -0.75}}], "by_fermi_level_in_HSE06": [{"fermi_level": "the valence band's top", "reaction": "Ga_Al(+1) + Mg_Al(+1) → Ga_Al–Mg_Al(+2)", "binding_eV": {"HSE06": 0.05}}, {"fermi_level": "mid-gap", "reaction": "Ga_Al(0) + Mg_Al(-1) → Ga_Al–Mg_Al(-1)", "binding_eV": {"HSE06": 0.01}}, {"fermi_level": "the conduction band's bottom", "reaction": "Ga_Al(-2) + Mg_Al(-1) → Ga_Al–Mg_Al(-3)", "binding_eV": {"HSE06": -0.73}}], "between_neutral_defects_in_HSE06": {"binding_eV": {"HSE06": 0.03}, "with_their_carriers_in_the_crystal": []}, "further_apart_in_r2SCAN": {"charge": -1, "about": "Some pairings beyond nearest neighbours, on the nearest pair's kinds of site, each relaxed once at its spin, with no search. A negative energy means that it's bound more strongly.", "pairings": [{"sites_apart_Å": 3.85, "energy_above_the_nearest_pair_eV": {"r2SCAN": -0.02}}]}}, "stable_charges_in_HSE06": [2, 1, 0, -1, -3], "charge_transition_levels": [{"transition": "(+2/+1)", "above_valence_band_eV": {"HSE06": 0.18, "PBE0": 0.57}, "below_conduction_band_in_HSE06_eV": 7.92}, {"transition": "(+1/0)", "above_valence_band_eV": {"HSE06": 0.28, "PBE0": 0.66, "r2SCAN": -0.1}, "below_conduction_band_in_HSE06_eV": 7.83}, {"transition": "(0/-1)", "above_valence_band_eV": {"HSE06": 0.71, "PBE0": 1.09, "r2SCAN": 0.2, "r2SCAN_in_the_large_cell": 0.19}, "below_conduction_band_in_HSE06_eV": 7.4}, {"transition": "(-1/-3)", "above_valence_band_eV": {"HSE06": 7.86, "PBE0": 8.25, "r2SCAN": 7.1, "r2SCAN_in_the_large_cell": 7.11}, "below_conduction_band_in_HSE06_eV": 0.24}], "levels_of_metastable_charges_between": [{"transition": "(-2/-3)", "above_valence_band_eV": {"HSE06": 7.52, "r2SCAN": 6.8}, "below_conduction_band_in_HSE06_eV": 0.58}], "parts_alone": {"Ga_Al": {"stable_charges_in_HSE06": [1, 0, -2], "charge_transition_levels": [{"transition": "(+1/0)", "above_valence_band_eV": {"HSE06": 0.16, "PBE0": 0.54}, "below_conduction_band_in_HSE06_eV": 7.94}, {"transition": "(0/-2)", "above_valence_band_eV": {"HSE06": 7.5, "PBE0": 7.88, "r2SCAN": 6.73, "r2SCAN_in_the_large_cell": 6.73}, "below_conduction_band_in_HSE06_eV": 0.61}], "levels_of_metastable_charges_between": [{"transition": "(0/-1)", "above_valence_band_eV": {"HSE06": 7.8, "PBE0": 8.19, "r2SCAN": 6.99, "r2SCAN_in_the_large_cell": 6.99}, "below_conduction_band_in_HSE06_eV": 0.31}, {"transition": "(-1/-2)", "above_valence_band_eV": {"HSE06": 7.19, "PBE0": 7.57, "r2SCAN": 6.47, "r2SCAN_in_the_large_cell": 6.46}, "below_conduction_band_in_HSE06_eV": 0.91}]}, "Mg_Al": {"stable_charges_in_HSE06": [1, 0, -1], "charge_transition_levels": [{"transition": "(+1/0)", "above_valence_band_eV": {"HSE06": 0.28, "PBE0": 0.66}, "below_conduction_band_in_HSE06_eV": 7.82}, {"transition": "(0/-1)", "above_valence_band_eV": {"HSE06": 0.69, "PBE0": 1.06, "r2SCAN": 0.21, "r2SCAN_in_the_large_cell": 0.2}, "below_conduction_band_in_HSE06_eV": 7.42}]}}, "states": [{"method": "HSE06", "charge": 2, "stable_for_fermi_levels_eV": [0.0, 0.18], "net_spin_μB": 3, "structure": "One Ga lies on a 6-fold site of Al, with 6 O at 1.87 to 2.08 Å. One Mg lies between the sites, with 6 O at 1.89 to 2.22 Å. A 6-fold site of Al is empty, 3.57 Å from the Ga and 1.37 Å from the Mg. Those two atoms are 2.93 Å apart. Its largest moments, in μB, are 0.80 on O, 0.80 on O and 0.80 on O.", "energy_eV": {"HSE06": -4624.721}, "of_which_Kumagai_Oba_correction_eV": 0.684, "nearest_atoms": ["Ga 0.02 -1.87 -1.03", "Mg -0.01 0.93 -0.17", "O -0.77 -3.36 -1.82", "O 1.72 -1.71 -1.84", "O 0.98 2.45 0.38", "O -1.82 1.04 0.38", "O 0.83 -0.65 0.43", "O -0.91 -0.34 -1.74", "O 0.73 -3.15 0.39", "O -1.48 -1.78 0.41", "O 1.54 0.97 2.69", "O -0.83 2.25 2.70", "O -0.75 -0.44 2.71", "O 1.56 0.84 -1.72", "O -0.72 2.35 -1.73"], "next_state_found": {"method": "HSE06", "higher_by_eV": {"HSE06": 0.02}, "net_spin_μB": 1, "structure": "One Ga lies on a 6-fold site of Al, with 6 O at 1.87 to 2.08 Å. One Mg lies between the sites, with 6 O at 1.89 to 2.22 Å. A 6-fold site of Al is empty, 3.58 Å from the Ga and 1.38 Å from the Mg. Those two atoms are 2.93 Å apart. Its largest moments, in μB, are 0.80 on O, 0.79 on O and -0.79 on O. With opposed moments it may be a broken-symmetry stand-in, in which case the true spin state and the gaps to other spins may differ."}}, {"method": "HSE06", "charge": 1, "stable_for_fermi_levels_eV": [0.18, 0.28], "net_spin_μB": 2, "structure": "One Ga lies on a 6-fold site of Al, with 6 O at 1.90 to 2.05 Å. One Mg lies on a 6-fold site of Al, with 6 O at 1.94 to 2.34 Å. Those two atoms are 3.46 Å apart. Its largest moments, in μB, are 0.73 on O and 0.66 on O.", "energy_eV": {"HSE06": -4624.54}, "of_which_Kumagai_Oba_correction_eV": 0.183, "nearest_atoms": ["Ga 0.06 -1.39 -1.03", "Mg -0.06 1.39 1.03", "O 1.77 -1.28 -1.86", "O -0.71 -2.92 -1.85", "O -0.91 0.06 -1.83", "O 0.87 -0.18 0.37", "O 1.05 2.81 0.30", "O -1.86 1.54 0.28", "O -1.44 -1.34 0.37", "O 0.78 -2.71 0.37", "O -0.70 2.63 2.55", "O -0.66 0.08 2.55", "O 1.66 1.38 2.62", "O -3.97 2.78 0.52"], "next_state_found": {"method": "HSE06", "higher_by_eV": {"HSE06": 0.02}, "net_spin_μB": 2, "structure": "One Ga lies on a 6-fold site of Al, with 6 O at 1.89 to 2.06 Å. One Mg lies on a 6-fold site of Al, with 6 O at 1.88 to 2.43 Å. Those two atoms are 3.52 Å apart. Its largest moments, in μB, are 0.73 on O, 0.66 on O and 0.22 on O."}}, {"method": "HSE06", "charge": 0, "stable_for_fermi_levels_eV": [0.28, 0.71], "net_spin_μB": 1, "structure": "One Mg lies on a 6-fold site of Al, with 6 O at 1.94 to 2.06 Å. One Ga lies on a 6-fold site of Al, with 6 O at 1.84 to 2.33 Å. Those two atoms are 2.93 Å apart. Its largest moments, in μB, are 0.71 on O.", "energy_eV": {"HSE06": -4624.26}, "of_which_Kumagai_Oba_correction_eV": 0, "nearest_atoms": ["Mg 0.03 1.43 -0.32", "Ga -0.03 -1.43 0.32", "O -0.93 -2.85 1.05", "O -0.72 0.11 1.08", "O 1.74 -1.46 0.98", "O 1.05 2.83 -1.18", "O -1.71 1.50 -1.18", "O 0.87 -0.08 -1.36", "O -1.40 -1.38 -1.16", "O -0.73 2.68 1.09", "O 1.55 1.38 1.07", "O 0.80 -2.61 -1.18"], "next_state_found": {"method": "HSE06", "higher_by_eV": {"HSE06": 0.03}, "net_spin_μB": 1, "structure": "One Ga lies on a 6-fold site of Al, with 6 O at 1.88 to 2.07 Å. One Mg lies on a 6-fold site of Al, with 6 O at 1.90 to 2.34 Å. Those two atoms are 3.14 Å apart. Its largest moments, in μB, are 0.71 on O."}}, {"method": "HSE06", "charge": -1, "stable_for_fermi_levels_eV": [0.71, 7.86], "net_spin_μB": 0, "structure": "One Mg lies on a 6-fold site of Al, with 6 O at 1.94 to 2.09 Å. One Ga lies on a 6-fold site of Al, with 6 O at 1.87 to 2.09 Å. Those two atoms are 2.79 Å apart.", "energy_eV": {"HSE06": -4623.55}, "of_which_Kumagai_Oba_correction_eV": 0.118, "nearest_atoms": ["Mg 0.00 1.36 -0.30", "Ga 0.00 -1.36 0.30", "O -0.78 0.10 1.17", "O 1.72 -1.52 1.11", "O -0.95 -2.82 1.11", "O 1.00 2.82 -1.11", "O -1.77 1.48 -1.11", "O 0.77 -0.22 -1.14", "O -1.49 -1.41 -1.11", "O 0.75 -2.72 -1.10", "O 1.50 1.36 1.15", "O -0.77 2.66 1.15"], "next_state_found": {"method": "HSE06", "higher_by_eV": {"HSE06": 0.02}, "net_spin_μB": 0, "structure": "One Ga lies on a 6-fold site of Al, with 6 O at 1.86 to 2.07 Å. One Mg lies on a 6-fold site of Al, with 6 O at 1.94 to 2.10 Å. Those two atoms are 3.18 Å apart."}}, {"method": "HSE06", "charge": -2, "stable_for_fermi_levels_eV": null, "net_spin_μB": 1, "structure": "One Ga lies on a 6-fold site of Al, with 6 O at 1.92 to 2.32 Å. One Mg lies on a 6-fold site of Al, with 6 O at 1.95 to 2.12 Å. Those two atoms are 3.35 Å apart. Its largest moments, in μB, are 0.44 on Ga, 0.12 on O, 0.11 on O and 0.11 on O.", "energy_eV": {"HSE06": -4615.342}, "of_which_Kumagai_Oba_correction_eV": 0.544}, {"method": "HSE06", "charge": -3, "stable_for_fermi_levels_eV": [7.86, 8.11], "net_spin_μB": 0, "structure": "One Ga lies 0.58 Å from a 6-fold site of Al, with 6 O at 2.03 to 2.59 Å. One Mg lies on a 6-fold site of Al, with 6 O at 1.95 to 2.13 Å. Those two atoms are 3.17 Å apart.", "energy_eV": {"HSE06": -4607.82}, "of_which_Kumagai_Oba_correction_eV": 1.272, "nearest_atoms": ["Ga 0.01 -1.36 -0.81", "Mg -0.01 1.36 0.81", "O 0.80 2.93 1.65", "O -1.77 1.21 1.69", "O 1.04 -0.12 1.64", "O -0.99 0.40 -0.64", "O 1.53 1.31 -0.61", "O -1.13 -3.14 -0.53", "O -0.69 2.76 -0.64", "O 2.16 -1.55 -0.53", "O 0.77 -0.05 -2.83", "O -1.53 -1.45 -2.83", "O 0.83 -2.75 -2.84"], "next_state_found": {"method": "HSE06", "higher_by_eV": {"HSE06": 0.07}, "net_spin_μB": 0, "structure": "One Mg lies on a 6-fold site of Al, with 6 O at 1.89 to 2.14 Å. One Ga lies 0.58 Å from a 6-fold site of Al, with 6 O at 2.02 to 2.59 Å. Those two atoms are 2.92 Å apart."}}, {"method": "HSE06", "charge": -4, "stable_for_fermi_levels_eV": null, "net_spin_μB": 1, "structure": "One Ga lies 0.75 Å from a 6-fold site of Al, with 3 O at 2.01 to 2.13 Å and 1 Al at 2.43 Å. One Mg lies on a 6-fold site of Al, with 6 O at 1.96 to 2.10 Å. Those two atoms are 3.08 Å apart. Of the host's other atoms, these have drawn apart: Al–O from 1.97 to 2.58 Å. Its largest moments, in μB, are 0.45 on Ga and 0.12 on Al.", "energy_eV": {"HSE06": -4598.693}, "of_which_Kumagai_Oba_correction_eV": 2.272}], "search": {"charges_tried": [-5, -4, -3, -2, -1, 0, 1, 2], "r2SCAN_relaxations_in_the_small_cell": 392, "r2SCAN_relaxations_in_the_main_cell": 56, "HSE06_relaxations": 32}, "host_crystal": {"lattice": "relaxed in r²SCAN", "primitive_cell_Å": ["-4.7587 0.0000 0.0000", "2.3794 -4.1212 0.0000", "-2.3794 1.3737 4.3315"], "atoms_Å": ["Al -4.7587 0.0000 1.9243", "Al 0.0000 -2.7474 2.4072", "Al -2.3794 -1.3737 0.2415", "Al -2.3794 -1.3737 4.0901", "O -3.3008 0.0000 3.2487", "O -1.4579 -2.7474 1.0829", "O -3.1083 -2.8586 3.2487", "O -1.6504 0.1112 1.0829", "O -0.7289 -1.2626 3.2487", "O -4.0298 -1.4849 1.0829"], "static_permittivity_in_r2SCAN_xx_yy_zz": [9.3, 9.3, 11.3], "supercells": {"small": {"atoms": 80, "nearest_image_Å": 9.5}, "main": {"atoms": 190, "nearest_image_Å": 12.7, "matrix": [[-2, -3, -1], [0, 2, -1], [3, 0, -1]], "k_point": [0.23, -0.23, -0.25]}, "large": {"atoms": 380, "nearest_image_Å": 16.1}}}, "notes_on_the_results": {"notes_with_values_in_HSE06_unless_they_name_another_method": ["Ga_Al–Mg_Al(+2) has another spin within 0.1 eV, so its spin is undecided.", "Ga_Al–Mg_Al(-3) has more electrons than such parts usually hold, near the conduction band, so some may be the host's own.", "Ga_Al(-2) has more electrons than such parts usually hold, near the conduction band, so some may be the host's own."]}, "run_times": ["search of many r²SCAN relaxations, four at a time, in the small cell, 10 runs (80 atoms): 434 to 1,403 s each on 16 vCPUs (AMD EPYC, Intel Xeon).", "r²SCAN relaxation, in the main cell, 58 runs: 32 to 263 s each on 8 vCPUs (AMD EPYC, Intel Xeon).", "HSE06 band edges, in the primitive cell (10 atoms): 9 s on 32 vCPUs (AMD EPYC).", "r²SCAN band edges, in the primitive cell, 2 runs (10 atoms): 8 to 29 s each on 32 vCPUs (AMD EPYC).", "HSE06 relaxation, in the main cell, 33 runs: 5 to 22 s each on one H100.", "r²SCAN relaxation, in the large cell: 32 s on 32 vCPUs (AMD EPYC).", "r²SCAN relaxation, in the large cell, 5 runs: 5 to 9 s each on one H100.", "PBE0 relaxation, in the main cell, 6 runs: 6 to 11 s each on one H100.", "PBE0 band edges, in the primitive cell (10 atoms): 10 s on 32 vCPUs (AMD EPYC)."]}